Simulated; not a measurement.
{"formula": "Ta2Ru3Ge", "space_group": "P4/mmm", "property": "electric field gradients and quadrupole couplings", "method": {"name": "r²SCAN", "program": "dft", "known_error": "In our tests on 74 crystals, none a known magnet or with a U, 83 quadrupole couplings lay typically 10% from the measured ones, but small ones can be far off, and in four salts with nearly degenerate d orbitals Fe's Mössbauer splittings were mostly 1.6 to 3 times too large."}, "notes": ["The gradients are for atoms at rest. Vzz is the tensor's principal value of largest size. A coupling is the size of eQVzz/h, for the isotope's tabulated quadrupole moment Q (Stone, IAEA, INDC(NDS)-0833, 2021). A site's number counts its element's sites in the structure's order.", "Spin–orbit coupling is left out, which can move the gradients at and beside Ta. In our tests it moved some heavy elements' by next to nothing, and Bi's in Bi₂Se₃ by over half.", "The gradients are those of the magnetic state, whose order, uneven filling of the orbitals or slight distortion can give a site a gradient or an asymmetry that the structure's symmetry forbids. Where it makes a site's atoms differ, the largest is given. An NQR line leaves out the hyperfine field of that order, which would split it."], "caution": "Some of these results are doubtful; see the notes after them.", "values": {"sites": {"Ta": {"Vzz_1e21_V_per_m2": 10.3, "asymmetry": 0.0, "isotope": "181Ta", "quadrupole_coupling_size_MHz": 788, "highest_NQR_line_MHz": 169}, "Ru1": {"Vzz_1e21_V_per_m2": 3.38, "asymmetry": 0.07, "isotope": "101Ru", "quadrupole_coupling_size_MHz": 37.6, "highest_NQR_line_MHz": 11.3}, "Ru2": {"Vzz_1e21_V_per_m2": -3.84, "asymmetry": 0.0, "isotope": "101Ru", "quadrupole_coupling_size_MHz": 42.7, "highest_NQR_line_MHz": 12.8}, "Ge": {"Vzz_1e21_V_per_m2": -3.92, "asymmetry": 0.01, "Vzz_axis": "along c", "isotope": "73Ge", "quadrupole_coupling_size_MHz": 18.6, "highest_NQR_line_MHz": 3.1}}}, "structure": {"cell": {"a": 3.031, "c": 9.783}, "sites": [["Ta", "2g", 0, 0, 0.1728], ["Ru", "1c", 0.5, 0.5, 0], ["Ru", "2h", 0.5, 0.5, 0.3495], ["Ge", "1b", 0, 0, 0.5]], "relaxed_in": "r²SCAN", "starting_structure": "a calculated one from the Alexandria database"}, "ground_state": {"method": "r²SCAN", "program": "dft", "energy_above_hull_meV_per_atom": 110, "magnetic_order": "antiferromagnetic"}, "notes_on_the_results": {"notes": ["By Löwdin's projections, Ge's p orbital along the axis of Vzz holds 1.02 electrons, and the two across it 0.89 each on average. These counts move charge from anions to cations, so they compare only between sites with like neighbours, and to about 0.03 electron. In our tests an imbalance of under 0.2 electron followed the gradient poorly.", "At Ta, Ru1 and Ru2, a coarser mesh of k-points may change the gradient by up to a quarter, or by 0.04 × 10²¹ V/m² where it is small.", "The remaining notes are on the crystal's structure and ground state.", "Only some starts reach its moments, and DFT often gives such a metal moments that the real one lacks, so this one's may not be real."]}, "run_times": {"this_property": ["r²SCAN single point with electric field gradients, 2 runs (12 atoms, spin-polarised): 51 s (520 k-points) and 2.3 min (1,024 k-points) on 16 vCPUs (Intel Xeon).", "r²SCAN single point (12 atoms, 512 k-points, spin-polarised): 39 s on 16 vCPUs (AMD EPYC).", "Together these used 61 vCPU-minutes."]}}